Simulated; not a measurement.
{"formula": "K3NaNp2O9", "space_group": "P-3m1", "property": "band gap", "method": {"name": "HSE06, without phonons or spin–orbit coupling, but for the values that name the coupling", "program": "dft", "known_error": "In our three tests on gaps that end in an empty f level, HSE06 without spin–orbit coupling lay 0 to 1.1 eV above the measured optical gap."}, "notes": ["The change that spin–orbit coupling makes to the gap is from HSE06 made self-consistent with it."], "structure": {"cell": {"a": 6.016, "c": 7.427}, "sites": [["K", "1a", 0, 0, 0], ["K", "2d", "1/3", "2/3", 0.3513], ["Na", "1b", 0, 0, 0.5], ["Np", "2d", "1/3", "2/3", 0.8361], ["O", "3e", 0.5, 0, 0], ["O", "6i", 0.1813, 0.8187, 0.6895]], "relaxed_in": "r²SCAN", "starting_structure": "a calculated one from the Alexandria database"}, "values": {"band_gap_eV": 2.83, "gap_type": "direct", "valence_top_at": "A", "conduction_bottom_at": "A", "least_direct_gap_eV": 2.83, "band_gap_with_spin_orbit_eV": 2.21, "least_direct_gap_with_spin_orbit_eV": 2.21}, "ground_state": {"method": "r²SCAN", "program": "dft", "energy_above_hull_meV_per_atom": 66, "band_gap_eV": 1.16, "band_gap_with_spin_orbit_eV": 0.67, "magnetic_order": "none"}, "run_times": {"this_property": ["HSE06 single point with band energies (15 atoms, 100 k-points, bands at 4 k-points): 2.5 min on 16 vCPUs (Intel Xeon).", "HSE06 single point (15 atoms, 18 k-points): 12 s on 16 vCPUs (AMD EPYC).", "HSE06+SOC single point (15 atoms, 18 k-points): 2.7 min on 16 vCPUs (Intel Xeon).", "Together these used 86 vCPU-minutes."]}}